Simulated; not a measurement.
{"material": "amorphous Al₀.₈Sc₀.₂O₁.₅ on InP", "family": "amorphous insulators on silicon, germanium and other cubic channels", "design": {"channel": "InP", "host": "Al", "guest": "Sc", "share": 0.2, "nitrogen": 0}, "what": "one periodic stack of amorphous Al₀.₈Sc₀.₂O₁.₅ and InP(001), with two interfaces", "formula": "Al53In48Sc13O111P40", "method": "A stack is periodic, with two abrupt interfaces on InP(001), and has no native oxide, interlayer, hydrogen or fixed charge. Both of the channel's faces end in In. The insulator has just enough extra anions to take the electrons of the faces' cut bonds. The insulator was melted and quenched between the faces by the learned potential PET-MAD, with every mass set to 25 u, under restraints that keep the channel whole, its back bonds free of anions, the anions apart and the film unpolarised. Then r²SCAN relaxed it for up to about eight steps at one k-point, with the channel's inner planes held, and lined up the two sides by the potentials at their atoms. The insulator's edges are medians over 6 cells of the glass alone, which PET-MAD quenched and r²SCAN relaxed. They are from PBE0 with 1/ε∞ of exact exchange, in one snapshot of PET-MAD's zero-point and 300 K vibrations. The channel's edges are HSE06's at r²SCAN's lattice, with the valence edge raised as spin–orbit coupling raises r²SCAN's. The code is our DFT code, but for the channel's lattice and spin–orbit shift and the glass's ε∞, which are VASP's.", "check_against_measurements": {"summary": "This method failed its check, against internal photoemission from one group on 12 channels and photoemission from seven groups on silicon. Between channels, a change in the insulator's conduction edge over the channel's valence edge was 0.68 eV off (root mean square), where 0.5 was allowed and predicting no change gives 0.70. A change of insulator was 0.69 eV off for electrons, against 0.64, and 0.87 for holes, against 0.92. Without silica, both were about twice as far off as predicting no change. Against internal photoemission, the conduction edges of insulators other than silica lay 0.5 eV too low on silicon, on average, and 0.5 eV too high on germanium. Barriers for holes were 0.7 eV too high on average, and Al₂O₃'s and HfO₂'s on silicon 0.9 to 2.3 eV too high. Nine of the alloy channels weren't compared, SiGe among them. The channel's gap, which the barrier for electrons subtracts, is unchecked, as are the density, the permittivity and the bonds.", "properties": {}}, "caveats": ["The potential feels no long-range field, and it sets where the ions near the interface end up, and so the interface's dipole. Melting eight pairs again in r²SCAN moved their mean barriers by up to 0.7 eV, and the standard errors leave that out.", "A stack has a gap if r²SCAN gives it over 0.3 eV at its one k-point. The others are averaged in, and the mean is unsound if they are the majority.", "By our own rule, a cell is partly crystallised if its cations' strongest Bragg peak is over half a perfect crystal's. Glassy ones have 0.15 to 0.4 of it, and some lie between.", "The hybrid's gaps of these glasses can miss those of real films by about 2 eV either way. Silica's is 9.9 eV against a measured 8.9 (Afanas'ev and Stesmans, 2000)."], "against_photoemission": "This very pair wasn't compared. In the check's Al₂O₃ on InP, the insulator's conduction edge over the channel's valence edge is within 0.1 eV of one group's measured value, and the barrier for holes is 1.08 eV above what follows from that group's gap of the insulator. This design may miss by another amount.", "this_stack": {"electron_barrier_ev": 2.767, "hole_barrier_ev": 2.886, "r2scan_gap_at_one_k_point_ev": 1.689}, "mean_of_all_stacks": {"electron_barrier_ev": 2.96, "hole_barrier_ev": 2.693, "percent_with_a_gap": 100.0}, "partly_crystallised": false, "strongest_bragg_peak_of_the_cations": 0.149, "mean_atom_of_the_channel_faces": {"bonds_to_insulator_anions": 2.25, "bonds_to_insulator_cations": 0.375, "bonds_along_the_face": 0.0, "share_with_under_four_bonds": 0.125}, "largest_force_left_ev_angstrom": 0.066, "quench_ps": 13.8, "structure_from_learned_potential": {"lattice_angstrom": [[11.81, 0.0, 0.0], [0.0, 11.81, 0.0], [0.0, 0.0, 32.983]], "sites_fractional": [["In", 0.0308, 0.0404, 0.4484], ["In", 0.2762, 0.2637, 0.4405], ["In", 0.0113, 0.5339, 0.4376], ["In", 0.2355, 0.7792, 0.4433], ["In", 0.5055, 0.989, 0.4577], ["In", 0.7788, 0.2913, 0.4555], ["In", 0.5098, 0.5159, 0.4472], ["In", 0.7418, 0.7547, 0.4466], ["P", 0.1321, 0.3853, 0.4033], ["P", 0.4021, 0.1239, 0.4033], ["P", 0.1199, 0.8983, 0.3971], ["P", 0.3711, 0.6376, 0.4074], ["P", 0.6383, 0.3875, 0.4042], ["P", 0.8763, 0.1394, 0.4077], ["P", 0.6214, 0.8796, 0.4037], ["P", 0.8712, 0.6446, 0.3978], ["In", 0.0026, 0.2535, 0.3589], ["In", 0.2647, 0.013, 0.3581], ["In", 0.0057, 0.7601, 0.3558], ["In", 0.2571, 0.5075, 0.3581], ["In", 0.5137, 0.259, 0.3593], ["In", 0.7544, 0.0057, 0.3604], ["In", 0.501, 0.7531, 0.3585], ["In", 0.7546, 0.5056, 0.3569], ["P", 0.125, 0.125, 0.3133], ["P", 0.375, 0.375, 0.3133], ["P", 0.125, 0.625, 0.3133], ["P", 0.375, 0.875, 0.3133], ["P", 0.625, 0.125, 0.3133], ["P", 0.875, 0.375, 0.3133], ["P", 0.625, 0.625, 0.3133], ["P", 0.875, 0.875, 0.3133], ["In", 0.0, 0.0, 0.2685], ["In", 0.25, 0.25, 0.2685], ["In", 0.0, 0.5, 0.2685], ["In", 0.25, 0.75, 0.2685], ["In", 0.5, 0.0, 0.2685], ["In", 0.75, 0.25, 0.2685], ["In", 0.5, 0.5, 0.2685], ["In", 0.75, 0.75, 0.2685], ["P", 0.125, 0.375, 0.2238], ["P", 0.375, 0.125, 0.2238], ["P", 0.125, 0.875, 0.2238], ["P", 0.375, 0.625, 0.2238], ["P", 0.625, 0.375, 0.2238], ["P", 0.875, 0.125, 0.2238], ["P", 0.625, 0.875, 0.2238], ["P", 0.875, 0.625, 0.2238], ["In", 0.0, 0.25, 0.179], ["In", 0.25, 0.0, 0.179], ["In", 0.0, 0.75, 0.179], ["In", 0.25, 0.5, 0.179], ["In", 0.5, 0.25, 0.179], ["In", 0.75, 0.0, 0.179], ["In", 0.5, 0.75, 0.179], ["In", 0.75, 0.5, 0.179], ["P", 0.125, 0.125, 0.1343], ["P", 0.375, 0.375, 0.1343], ["P", 0.125, 0.625, 0.1343], ["P", 0.375, 0.875, 0.1343], ["P", 0.625, 0.125, 0.1343], ["P", 0.875, 0.375, 0.1343], ["P", 0.625, 0.625, 0.1343], ["P", 0.875, 0.875, 0.1343], ["In", 0.0076, 0.9894, 0.0873], ["In", 0.26, 0.2401, 0.0886], ["In", 0.0122, 0.4937, 0.0886], ["In", 0.2418, 0.7583, 0.0894], ["In", 0.4991, 0.0025, 0.0877], ["In", 0.7561, 0.2387, 0.0899], ["In", 0.5051, 0.4941, 0.0902], ["In", 0.7528, 0.7507, 0.089], ["P", 0.1492, 0.374, 0.0448], ["P", 0.3663, 0.1095, 0.037], ["P", 0.1384, 0.8814, 0.0376], ["P", 0.372, 0.6246, 0.0513], ["P", 0.624, 0.36, 0.045], ["P", 0.868, 0.1037, 0.0443], ["P", 0.6448, 0.8953, 0.0443], ["P", 0.8837, 0.6258, 0.0459], ["In", 0.0143, 0.2292, 0.0159], ["In", 0.2497, 0.012, 0.9736], ["In", 0.0127, 0.745, 0.9977], ["In", 0.2742, 0.5112, 0.996], ["In", 0.5015, 0.2309, 0.9977], ["In", 0.7663, 0.9921, 0.983], ["In", 0.5095, 0.756, 0.0197], ["In", 0.7899, 0.4578, 0.0153], ["Al", 0.7635, 0.3522, 0.8095], ["O", 0.1231, 0.4356, 0.7494], ["O", 0.5395, 0.4743, 0.509], ["O", 0.0339, 0.2925, 0.6095], ["Al", 0.8978, 0.5618, 0.6478], ["Al", 0.3522, 0.2108, 0.895], ["O", 0.4133, 0.9324, 0.8491], ["Al", 0.367, 0.8523, 0.8899], ["Al", 0.4816, 0.9585, 0.8037], ["O", 0.2258, 0.5795, 0.6447], ["O", 0.1126, 0.5542, 0.9001], ["O", 0.6156, 0.2478, 0.4914], ["Al", 0.6331, 0.2024, 0.922], ["O", 0.3364, 0.2151, 0.842], ["Al", 0.9114, 0.7879, 0.637], ["O", 0.3372, 0.3691, 0.8957], ["Al", 0.0609, 0.5361, 0.7159], ["O", 0.1793, 0.0781, 0.6585], ["O", 0.2328, 0.8257, 0.6496], ["Al", 0.3599, 0.3648, 0.8312], ["O", 0.497, 0.5291, 0.9088], ["O", 0.5863, 0.2539, 0.6356], ["O", 0.0075, 0.4749, 0.6702], ["O", 0.507, 0.8336, 0.7734], ["Al", 0.223, 0.8027, 0.8229], ["Al", 0.6698, 0.8936, 0.6199], ["O", 0.8318, 0.5982, 0.8136], ["Al", 0.1779, 0.6881, 0.9169], ["O", 0.1408, 0.5102, 0.574], ["Sc", 0.8971, 0.2008, 0.5684], ["Sc", 0.7737, 0.9255, 0.5452], ["O", 0.9645, 0.6555, 0.6123], ["Al", 0.6743, 0.2368, 0.7358], ["O", 0.9352, 0.5808, 0.7414], ["Sc", 0.9487, 0.7831, 0.8195], ["Al", 0.0482, 0.9381, 0.5503], ["O", 0.5886, 0.6442, 0.5698], ["O", 0.8081, 0.8528, 0.6071], ["Al", 0.5217, 0.4344, 0.7735], ["Al", 0.4609, 0.6992, 0.7857], ["Al", 0.444, 0.6511, 0.9338], ["Al", 0.69, 0.1396, 0.5165], ["O", 0.0059, 0.8826, 0.6558], ["O", 0.4004, 0.6517, 0.5963], ["O", 0.1522, 0.9413, 0.5889], ["O", 0.9298, 0.0234, 0.5549], ["Sc", 0.6394, 0.3948, 0.6707], ["O", 0.8695, 0.4895, 0.9242], ["O", 0.4713, 0.4689, 0.8312], ["O", 0.5752, 0.3606, 0.7281], ["O", 0.7895, 0.1133, 0.7179], ["Sc", 0.0409, 0.2597, 0.7626], ["Al", 0.9251, 0.5041, 0.7866], ["Al", 0.4533, 0.5816, 0.7023], ["Al", 0.6988, 0.1619, 0.6138], ["O", 0.7047, 0.6769, 0.7495], ["O", 0.1493, 0.6514, 0.7186], ["Al", 0.3181, 0.2027, 0.5588], ["Al", 0.8936, 0.4703, 0.5196], ["Al", 0.2894, 0.4477, 0.6551], ["Sc", 0.6831, 0.8556, 0.7641], ["O", 0.0124, 0.7929, 0.5481], ["O", 0.8626, 0.6894, 0.6771], ["O", 0.7144, 0.0845, 0.566], ["Al", 0.7734, 0.3794, 0.9093], ["O", 0.5821, 0.4305, 0.5951], ["O", 0.76, 0.5024, 0.542], ["Al", 0.6922, 0.6004, 0.7946], ["O", 0.2983, 0.6287, 0.9441], ["O", 0.8397, 0.1031, 0.8415], ["O", 0.6309, 0.3615, 0.9263], ["Al", 0.0974, 0.3649, 0.5676], ["O", 0.7996, 0.2375, 0.9215], ["Sc", 0.1749, 0.5695, 0.7965], ["O", 0.6611, 0.0299, 0.6425], ["O", 0.545, 0.6931, 0.9666], ["Al", 0.5091, 0.5545, 0.6089], ["O", 0.6233, 0.8726, 0.5672], ["Al", 0.6944, 0.1103, 0.8268], ["O", 0.3938, 0.3528, 0.7781], ["Al", 0.4998, 0.3315, 0.5055], ["O", 0.8289, 0.19, 0.505], ["Al", 0.8442, 0.7016, 0.731], ["Al", 0.2791, 0.1813, 0.6571], ["O", 0.5674, 0.7961, 0.6363], ["O", 0.8416, 0.1689, 0.6335], ["O", 0.3267, 0.0833, 0.5294], ["O", 0.7633, 0.3142, 0.6987], ["O", 0.1981, 0.7084, 0.573], ["O", 0.11, 0.9567, 0.5014], ["O", 0.9206, 0.3659, 0.9896], ["Al", 0.9863, 0.0633, 0.8409], ["O", 0.3774, 0.4405, 0.6124], ["O", 0.7983, 0.4019, 0.8576], ["O", 0.9694, 0.598, 0.5249], ["O", 0.2082, 0.9411, 0.8073], ["O", 0.2349, 0.7784, 0.8768], ["Al", 0.0537, 0.3282, 0.6595], ["O", 0.2331, 0.4465, 0.8351], ["O", 0.395, 0.8675, 0.5931], ["O", 0.8922, 0.3609, 0.7812], ["Al", 0.2667, 0.5843, 0.5923], ["O", 0.0966, 0.13, 0.9721], ["O", 0.2043, 0.2866, 0.5474], ["Sc", 0.9193, 0.5573, 0.8695], ["O", 0.7832, 0.4789, 0.6329], ["Sc", 0.2479, 0.0981, 0.8016], ["Sc", 0.2899, 0.3306, 0.7329], ["Al", 0.8482, 0.1209, 0.8961], ["Al", 0.6784, 0.0329, 0.696], ["O", 0.4515, 0.2771, 0.5511], ["O", 0.2053, 0.3272, 0.6656], ["O", 0.8768, 0.8431, 0.9729], ["Al", 0.2353, 0.6955, 0.6797], ["O", 0.3795, 0.7084, 0.6936], ["O", 0.3641, 0.2066, 0.7], ["O", 0.4012, 0.3589, 0.4665], ["O", 0.0737, 0.7776, 0.9375], ["O", 0.4127, 0.3973, 0.9768], ["Al", 0.1086, 0.1839, 0.9225], ["O", 0.901, 0.7209, 0.8762], ["Al", 0.1286, 0.9498, 0.6443], ["O", 0.3433, 0.9013, 0.9394], ["Al", 0.4974, 0.5925, 0.8607], ["Al", 0.7292, 0.425, 0.5869], ["O", 0.8221, 0.9961, 0.9219], ["O", 0.3527, 0.4707, 0.7012], ["Sc", 0.4214, 0.8519, 0.66], ["O", 0.3361, 0.9123, 0.4709], ["O", 0.6411, 0.1474, 0.8734], ["Al", 0.2473, 0.0207, 0.4932], ["O", 0.3197, 0.6918, 0.8026], ["O", 0.4044, 0.0595, 0.774], ["O", 0.9647, 0.3608, 0.5428], ["O", 0.1987, 0.2118, 0.7571], ["O", 0.6959, 0.2285, 0.791], ["Sc", 0.0191, 0.459, 0.9525], ["O", 0.6511, 0.0089, 0.4934], ["O", 0.7508, 0.284, 0.5787], ["O", 0.8483, 0.8129, 0.4926], ["O", 0.6353, 0.1279, 0.9695], ["Al", 0.4749, 0.3121, 0.6031], ["O", 0.1831, 0.1252, 0.4608], ["O", 0.5776, 0.6616, 0.8219], ["Al", 0.2543, 0.8326, 0.5935], ["Sc", 0.9308, 0.8537, 0.914], ["O", 0.5449, 0.5466, 0.6624], ["O", 0.6666, 0.4553, 0.7909], ["O", 0.9946, 0.2492, 0.6997], ["O", 0.6861, 0.8935, 0.7095], ["O", 0.0284, 0.5158, 0.8234], ["O", 0.9777, 0.9191, 0.8523], ["O", 0.4212, 0.9845, 0.6889], ["O", 0.0983, 0.574, 0.9843], ["O", 0.8639, 0.8131, 0.7671], ["O", 0.6379, 0.645, 0.4777], ["O", 0.1104, 0.3364, 0.9173], ["O", 0.1019, 0.7219, 0.8086], ["O", 0.3549, 0.209, 0.6124], ["O", 0.8806, 0.4395, 0.468], ["Al", 0.475, 0.3905, 0.9277], ["Al", 0.6354, 0.5777, 0.5254], ["Al", 0.0545, 0.6485, 0.5688], ["O", 0.6326, 0.9921, 0.8032], ["Al", 0.1956, 0.4315, 0.887], ["Al", 0.8587, 0.204, 0.6843], ["O", 0.489, 0.578, 0.7541], ["O", 0.0032, 0.1277, 0.8907], ["O", 0.474, 0.2268, 0.9255], ["O", 0.0595, 0.1403, 0.8057], ["Al", 0.5147, 0.7744, 0.5844], ["O", 0.2463, 0.1297, 0.9159], ["Al", 0.4371, 0.093, 0.7231], ["O", 0.0817, 0.6934, 0.4651], ["O", 0.5818, 0.125, 0.7211], ["O", 0.4483, 0.7215, 0.8865], ["Al", 0.9746, 0.7358, 0.5009]]}, "structure_after_r2scan": {"lattice_angstrom": [[11.81, 0.0, 0.0], [0.0, 11.81, 0.0], [0.0, 0.0, 32.983]], "sites_fractional": [["In", 0.0218, 0.0314, 0.4479], ["In", 0.2638, 0.2543, 0.4405], ["In", 0.9993, 0.5235, 0.4394], ["In", 0.2227, 0.7695, 0.4444], ["In", 0.4923, 0.9788, 0.4576], ["In", 0.7646, 0.2792, 0.4557], ["In", 0.496, 0.5052, 0.4486], ["In", 0.7264, 0.7436, 0.4471], ["P", 0.1242, 0.3808, 0.4036], ["P", 0.3946, 0.1181, 0.404], ["P", 0.113, 0.8918, 0.3973], ["P", 0.3635, 0.6328, 0.4083], ["P", 0.6289, 0.3821, 0.4053], ["P", 0.8699, 0.1343, 0.4077], ["P", 0.6138, 0.8754, 0.4039], ["P", 0.8635, 0.6383, 0.399], ["In", 0.9978, 0.2491, 0.3588], ["In", 0.2589, 0.0069, 0.3583], ["In", 0.9989, 0.7529, 0.3562], ["In", 0.2521, 0.5029, 0.3584], ["In", 0.5078, 0.2533, 0.3597], ["In", 0.7499, 0.0007, 0.3604], ["In", 0.4955, 0.7476, 0.3587], ["In", 0.7482, 0.4992, 0.3575], ["P", 0.125, 0.125, 0.3133], ["P", 0.375, 0.375, 0.3133], ["P", 0.125, 0.625, 0.3133], ["P", 0.375, 0.875, 0.3133], ["P", 0.625, 0.125, 0.3133], ["P", 0.875, 0.375, 0.3133], ["P", 0.625, 0.625, 0.3133], ["P", 0.875, 0.875, 0.3133], ["In", 0.0, 0.0, 0.2685], ["In", 0.25, 0.25, 0.2685], ["In", 0.0, 0.5, 0.2685], ["In", 0.25, 0.75, 0.2685], ["In", 0.5, 0.0, 0.2685], ["In", 0.75, 0.25, 0.2685], ["In", 0.5, 0.5, 0.2685], ["In", 0.75, 0.75, 0.2685], ["P", 0.125, 0.375, 0.2238], ["P", 0.375, 0.125, 0.2238], ["P", 0.125, 0.875, 0.2238], ["P", 0.375, 0.625, 0.2238], ["P", 0.625, 0.375, 0.2238], ["P", 0.875, 0.125, 0.2238], ["P", 0.625, 0.875, 0.2238], ["P", 0.875, 0.625, 0.2238], ["In", 0.0, 0.25, 0.179], ["In", 0.25, 0.0, 0.179], ["In", 0.0, 0.75, 0.179], ["In", 0.25, 0.5, 0.179], ["In", 0.5, 0.25, 0.179], ["In", 0.75, 0.0, 0.179], ["In", 0.5, 0.75, 0.179], ["In", 0.75, 0.5, 0.179], ["P", 0.125, 0.125, 0.1343], ["P", 0.375, 0.375, 0.1343], ["P", 0.125, 0.625, 0.1343], ["P", 0.375, 0.875, 0.1343], ["P", 0.625, 0.125, 0.1343], ["P", 0.875, 0.375, 0.1343], ["P", 0.625, 0.625, 0.1343], ["P", 0.875, 0.875, 0.1343], ["In", 0.0056, 0.9908, 0.0869], ["In", 0.2596, 0.2392, 0.0888], ["In", 0.0087, 0.4946, 0.0884], ["In", 0.2415, 0.7587, 0.0891], ["In", 0.4968, 0.0028, 0.0874], ["In", 0.7534, 0.2423, 0.0899], ["In", 0.5023, 0.4973, 0.0904], ["In", 0.7499, 0.7518, 0.089], ["P", 0.1438, 0.3704, 0.0459], ["P", 0.3595, 0.1056, 0.0377], ["P", 0.1349, 0.8802, 0.0372], ["P", 0.3668, 0.622, 0.0505], ["P", 0.6215, 0.3644, 0.0453], ["P", 0.8595, 0.1012, 0.0451], ["P", 0.6385, 0.892, 0.0436], ["P", 0.8781, 0.6246, 0.0462], ["In", 0.0064, 0.2271, 0.0172], ["In", 0.237, 0.0059, 0.9744], ["In", 0.0065, 0.742, 0.9988], ["In", 0.2637, 0.5038, 0.9971], ["In", 0.496, 0.2334, 0.002], ["In", 0.7584, 0.9884, 0.9839], ["In", 0.5029, 0.7538, 0.0175], ["In", 0.7816, 0.4633, 0.0118], ["Al", 0.7393, 0.3393, 0.8112], ["O", 0.098, 0.4252, 0.7522], ["O", 0.5257, 0.4612, 0.5104], ["O", 0.0122, 0.281, 0.6111], ["Al", 0.878, 0.5476, 0.6484], ["Al", 0.3308, 0.197, 0.8945], ["O", 0.3989, 0.924, 0.8509], ["Al", 0.3537, 0.842, 0.8912], ["Al", 0.4598, 0.9453, 0.804], ["O", 0.2065, 0.5654, 0.6448], ["O", 0.1057, 0.5425, 0.9025], ["O", 0.5924, 0.2308, 0.4917], ["Al", 0.6152, 0.191, 0.9241], ["O", 0.3135, 0.2013, 0.8416], ["Al", 0.8904, 0.7728, 0.6373], ["O", 0.3156, 0.3552, 0.8962], ["Al", 0.0381, 0.5243, 0.7175], ["O", 0.156, 0.0638, 0.6594], ["O", 0.2118, 0.8119, 0.6497], ["Al", 0.3365, 0.3508, 0.8312], ["O", 0.4783, 0.5144, 0.9084], ["O", 0.5656, 0.237, 0.6364], ["O", 0.9865, 0.4617, 0.6719], ["O", 0.4834, 0.8196, 0.7743], ["Al", 0.2031, 0.7882, 0.8245], ["Al", 0.649, 0.8779, 0.6201], ["O", 0.8045, 0.5828, 0.8147], ["Al", 0.1669, 0.6771, 0.9185], ["O", 0.1214, 0.4951, 0.5742], ["Sc", 0.8758, 0.1861, 0.5687], ["Sc", 0.7522, 0.9116, 0.5444], ["O", 0.944, 0.6405, 0.6125], ["Al", 0.6508, 0.2225, 0.7368], ["O", 0.9136, 0.5689, 0.7435], ["Sc", 0.9286, 0.7725, 0.8211], ["Al", 0.029, 0.9256, 0.5502], ["O", 0.5732, 0.6286, 0.5715], ["O", 0.7872, 0.8377, 0.6077], ["Al", 0.4976, 0.4199, 0.7736], ["Al", 0.4375, 0.6845, 0.7858], ["Al", 0.4346, 0.6381, 0.9348], ["Al", 0.6707, 0.1265, 0.5169], ["O", 0.9855, 0.8664, 0.6561], ["O", 0.3816, 0.6322, 0.5948], ["O", 0.1315, 0.9283, 0.5895], ["O", 0.9093, 0.009, 0.5545], ["Sc", 0.6178, 0.3792, 0.671], ["O", 0.8486, 0.4794, 0.9268], ["O", 0.4454, 0.4566, 0.8314], ["O", 0.552, 0.3454, 0.7287], ["O", 0.7682, 0.0977, 0.719], ["Sc", 0.0182, 0.2464, 0.7644], ["Al", 0.9025, 0.4912, 0.7884], ["Al", 0.4308, 0.5676, 0.7026], ["Al", 0.6781, 0.1464, 0.6145], ["O", 0.6833, 0.6621, 0.7496], ["O", 0.125, 0.6401, 0.7181], ["Al", 0.2986, 0.1885, 0.5601], ["Al", 0.8765, 0.4565, 0.5199], ["Al", 0.2679, 0.4331, 0.6558], ["Sc", 0.6613, 0.8403, 0.765], ["O", 0.9954, 0.7797, 0.5483], ["O", 0.8432, 0.6748, 0.6779], ["O", 0.694, 0.0707, 0.5666], ["Al", 0.7558, 0.3656, 0.912], ["O", 0.564, 0.4144, 0.5968], ["O", 0.7439, 0.4876, 0.5429], ["Al", 0.6673, 0.5855, 0.7943], ["O", 0.2889, 0.6231, 0.9467], ["O", 0.8243, 0.0847, 0.8392], ["O", 0.6133, 0.3486, 0.9288], ["Al", 0.0767, 0.3499, 0.5689], ["O", 0.7856, 0.2259, 0.9248], ["Sc", 0.1494, 0.5542, 0.7992], ["O", 0.6404, 0.0139, 0.643], ["O", 0.5399, 0.6742, 0.9671], ["Al", 0.4903, 0.5383, 0.6096], ["O", 0.6029, 0.8568, 0.5676], ["Al", 0.6789, 0.0934, 0.8265], ["O", 0.3714, 0.3373, 0.7785], ["Al", 0.4817, 0.3195, 0.5067], ["O", 0.8083, 0.1797, 0.506], ["Al", 0.8229, 0.6885, 0.7317], ["Al", 0.2566, 0.1663, 0.6578], ["O", 0.5462, 0.7808, 0.6368], ["O", 0.82, 0.1541, 0.6347], ["O", 0.3121, 0.0686, 0.5314], ["O", 0.7401, 0.2984, 0.7], ["O", 0.1778, 0.6944, 0.5738], ["O", 0.0958, 0.9464, 0.5021], ["O", 0.9146, 0.3646, 0.9921], ["Al", 0.97, 0.0508, 0.8433], ["O", 0.3601, 0.4224, 0.6148], ["O", 0.7723, 0.3887, 0.8598], ["O", 0.9528, 0.5847, 0.5246], ["O", 0.1908, 0.9261, 0.8082], ["O", 0.2219, 0.7676, 0.8782], ["Al", 0.0314, 0.3151, 0.6611], ["O", 0.2071, 0.4276, 0.8354], ["O", 0.3746, 0.8494, 0.5932], ["O", 0.8689, 0.3481, 0.7837], ["Al", 0.2458, 0.5703, 0.5923], ["O", 0.0816, 0.122, 0.9739], ["O", 0.1817, 0.2682, 0.5492], ["Sc", 0.885, 0.5468, 0.8703], ["O", 0.7642, 0.4635, 0.6338], ["Sc", 0.2251, 0.0842, 0.8013], ["Sc", 0.2678, 0.3164, 0.7331], ["Al", 0.8144, 0.109, 0.8944], ["Al", 0.6579, 0.0176, 0.6965], ["O", 0.4294, 0.2662, 0.5521], ["O", 0.1831, 0.3132, 0.6671], ["O", 0.8701, 0.8411, 0.9751], ["Al", 0.2127, 0.6819, 0.6797], ["O", 0.3569, 0.694, 0.6938], ["O", 0.3417, 0.1916, 0.7006], ["O", 0.3842, 0.3523, 0.4679], ["O", 0.0601, 0.7665, 0.9376], ["O", 0.4005, 0.3829, 0.977], ["Al", 0.0853, 0.1718, 0.9235], ["O", 0.8785, 0.7109, 0.8773], ["Al", 0.107, 0.9353, 0.6447], ["O", 0.333, 0.8935, 0.9409], ["Al", 0.4749, 0.5798, 0.8607], ["Al", 0.7108, 0.4103, 0.5876], ["O", 0.8018, 0.9832, 0.9221], ["O", 0.3292, 0.4577, 0.7022], ["Sc", 0.4001, 0.8373, 0.66], ["O", 0.324, 0.9035, 0.4713], ["O", 0.6483, 0.1278, 0.877], ["Al", 0.2339, 0.0097, 0.4941], ["O", 0.2981, 0.6758, 0.8043], ["O", 0.383, 0.0457, 0.7741], ["O", 0.9451, 0.3462, 0.5435], ["O", 0.1741, 0.1992, 0.7568], ["O", 0.6726, 0.2144, 0.7925], ["Sc", 0.0076, 0.4552, 0.9528], ["O", 0.6367, 0.9931, 0.4948], ["O", 0.7305, 0.2691, 0.5797], ["O", 0.8299, 0.8, 0.4941], ["O", 0.617, 0.123, 0.9721], ["Al", 0.4548, 0.2966, 0.6042], ["O", 0.1727, 0.1155, 0.4617], ["O", 0.5545, 0.6477, 0.8219], ["Al", 0.2331, 0.8195, 0.5937], ["Sc", 0.9148, 0.8443, 0.915], ["O", 0.5239, 0.5321, 0.6634], ["O", 0.6413, 0.4402, 0.792], ["O", 0.9713, 0.2371, 0.7013], ["O", 0.6654, 0.8783, 0.7104], ["O", 0.0016, 0.5054, 0.8267], ["O", 0.9653, 0.906, 0.8544], ["O", 0.3982, 0.9699, 0.6892], ["O", 0.0883, 0.5671, 0.9858], ["O", 0.8408, 0.7985, 0.7687], ["O", 0.6235, 0.6338, 0.479], ["O", 0.0886, 0.3244, 0.9181], ["O", 0.081, 0.7088, 0.8111], ["O", 0.3344, 0.1932, 0.6135], ["O", 0.8672, 0.4274, 0.4682], ["Al", 0.4569, 0.3749, 0.9269], ["Al", 0.6207, 0.5654, 0.5265], ["Al", 0.0349, 0.6353, 0.569], ["O", 0.611, 0.9779, 0.804], ["Al", 0.1752, 0.4159, 0.8877], ["Al", 0.8365, 0.189, 0.6855], ["O", 0.4673, 0.5638, 0.7544], ["O", 0.9781, 0.116, 0.8924], ["O", 0.4591, 0.2139, 0.9204], ["O", 0.0442, 0.1291, 0.8085], ["Al", 0.4951, 0.7579, 0.5846], ["O", 0.2247, 0.1179, 0.9164], ["Al", 0.4158, 0.078, 0.7231], ["O", 0.0674, 0.685, 0.4659], ["O", 0.5605, 0.1094, 0.7216], ["O", 0.4351, 0.7103, 0.8877], ["Al", 0.9575, 0.7238, 0.5011]]}, "definitions": "The barrier for holes is the channel's valence edge less the insulator's, and that for electrons is the insulator's conduction edge less the channel's. By our own rule, the glass's valence edge passes over one filled level for every 20 anions, which in oxides usually puts it 0.2 to 0.7 eV under the highest, and with nitrogen can put it further. Its conduction edge passes over up to as many empty levels that are spread over fewer than ten atoms.", "run_times": ["r²SCAN and HSE06 on the channel's crystal in our DFT code (8 atoms): 28 s on 16 vCPUs (AMD EPYC).", "melt, quench and vibrations of the glass with PET-MAD, 6 runs (125 atoms): 2,991 to 3,122 s each on 4 vCPUs (AMD EPYC).", "r²SCAN relaxation of the glass in our DFT code, 6 runs (125 atoms): 108 to 453 s each on 16 vCPUs (AMD EPYC, Intel Xeon).", "levels of the glass in our DFT code, once with HSE06 and twice with dielectric-dependent PBE0, 6 runs (125 atoms): 178 to 411 s each on 16 vCPUs (AMD EPYC, Intel Xeon).", "melt and quench of the insulator on the channel with PET-MAD, 10 runs (265 atoms): 677 to 1,438 s each on 16 vCPUs (AMD EPYC, Intel Xeon).", "r²SCAN relaxation of the stack in our DFT code, 10 runs (265 atoms): 158 to 316 s each on 16 vCPUs (AMD EPYC)."]}